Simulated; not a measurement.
{"material": "amorphous SiO₂/largely crystalline HfO₂ with an oxide layer of 50% Nd and 50% Sc", "family": "dipole layers between amorphous silica and largely crystalline hafnia", "design": {"dopant": "Sc", "codopant": "Nd", "share": 50}, "added_cations_1e14_per_cm2": {"Nd": 3.63, "Sc": 3.63}, "method": "Learned potentials made this structure. NEP89 quenched the two films, and PET-MAD relaxed them, and then, with every mass set to 25 u, melted the middle of the stack at 5000 K, held it at 3200 K for 4.5 ps, cooled it to 1400 K in 9 ps and then to 100 K, and relaxed it. r²SCAN in our DFT code at 500 eV (PAW, Γ point, dipole correction) then relaxed it for up to 12 steps, towards 0.12 eV/Å. Atoms tagged 0 stayed where the potentials put them, and those tagged 2 moved as one body. The undoped stacks' and crystalline oxides' values were calculated beforehand in our DFT code, with the same PAW files. A threshold shift is the vacuum step of a blank, which is the same stack with a layer of HfO₂, less this stack's. The learned potential is poor for open 4f shells, so it melted La in place of Nd, and only the DFT relaxation tells the two apart. There Nd is trivalent, with its 4f electrons held in the core, so their levels are left out of the gap.", "check_against_measurements": "This method missed its check: for six elements, differences between mean shifts were 0.32 V off, where 0.25 was allowed and predicting no change gives 0.44. That supports a large change's direction, and not its size. The other quantities are unchecked. No measured shift was compared for Nd. Measured with Sc alone, in other stacks: −0.05 V for a whole film of its oxide, with fixed charge taken out (Adachi et al., ECS Transactions 11(4), 157, 2007).", "limits": "There is no silicon channel, gate metal or fixed charge, and the layer was put at the interface by hand. The potentials have no explicit long-range electrostatics. PET-MAD's energies favour large dipoles more than r²SCAN's do, so it probably exaggerates differences between layers. The slab's free faces can set its gap. The melt's height is fixed by an assumed volume for each oxide, which the added thickness mostly repeats.", "note": "This is one small glass. Its step scatters from glass to glass by 0.6 to 1.2 V, depending on the layer, so only the mean of many is a prediction. A state's shares are as our DFT code divides it among the atoms, and another division would give other shares.", "caution": "Some of these results are doubtful; see the notes after them.", "zero_of_the_shifts": "The blank only adds HfO₂ to HfO₂, which should shift nothing, yet its vacuum step lies 0.26 ± 0.05 V from that of the stack with no layer, for an unknown cause. So the zero of these shifts is unsure by about that much, and those from the blank were mostly more negative than the measured ones.", "threshold_shift_of_all_cells_V": {"mean": -0.433, "standard_error": 0.063, "cells": 128, "mean_from_the_stack_with_no_layer": -0.168}, "r2SCAN": {"vacuum_step_hafnia_less_silica_eV": -1.378, "slab_gap_eV": 3.841, "highest_filled_state_shares": {"Si": 0.0, "O": 0.95, "Hf": 0.03, "Nd": 0.0, "Sc": 0.02}, "lowest_empty_state_shares": {"Si": 0.03, "O": 0.53, "Hf": 0.09, "Nd": 0.12, "Sc": 0.22}, "threshold_shift_V": -0.238, "largest_force_left_eV_per_angstrom": 2.059, "dopants": {"Nd": {"effective_coordination_number": 5.15, "oxygen_bond_angstrom": 2.362, "share_of_its_oxygens_on_Si": 0.33, "share_of_its_oxygens_on_Hf": 0.72}, "Sc": {"effective_coordination_number": 4.99, "oxygen_bond_angstrom": 2.057, "share_of_its_oxygens_on_Si": 0.11, "share_of_its_oxygens_on_Hf": 0.94}}, "Si_O_Si_bridges": 40, "oxygens_on_one_Si": 16, "O_O_bonds": 0}, "structure_from_the_learned_potentials": {"cell_angstrom": [10.5, 10.5, 29.0], "elements": "Si O Si O O O O O O Si O O O O Si Si O Si O Si O O O O Si O Si Si O O Si O O Si Si Si O O O Si O Si O O O Si Si Si Si O O O O O O O O O O O Si Si O O Si O O Si O O O O Hf O O O O O O O O O O O Hf Hf Hf O Hf O O O O O Hf Hf O O Hf O Hf O O O Hf O O O O Hf Hf O O Hf O O O O Hf Hf O O Hf Hf O O Hf O O Hf O O O Hf Hf O O O Hf O Hf O Hf O O Nd O Sc Nd O Sc O Nd O O O O O O O Sc Sc Nd O", "tags": "11101010110010101110000110000110000010011010110111100110111000100001110011112122211211121222111221212222121122212221211121121112211112211221222211111111111111111111", "positions_angstrom": [[6.59, 9.317, 11.085], [10.453, 1.157, 10.685], [3.746, 9.982, 11.673], [9.895, 1.526, 6.368], [9.438, 8.933, 17.817], [2.95, 8.216, 5.646], [5.381, 10.151, 11.779], [3.954, 6.67, 9.071], [3.281, 2.998, 12.805], [0.912, 4.551, 18.899], [7.539, 0.433, 5.6], [5.524, 9.154, 5.571], [1.621, 7.198, 12.082], [8.316, 4.594, 8.012], [9.868, 1.677, 12.138], [4.426, 3.384, 8.894], [3.677, 4.107, 15.758], [7.223, 4.558, 9.215], [1.884, 2.829, 10.482], [0.412, 2.685, 6.911], [1.203, 8.597, 7.557], [1.874, 0.763, 8.535], [1.94, 2.366, 6.495], [7.13, 5.825, 10.189], [9.962, 4.7, 12.613], [10.326, 4.081, 6.346], [7.068, 9.426, 6.041], [8.041, 10.284, 8.641], [0.317, 2.795, 8.54], [5.832, 8.233, 10.094], [2.76, 2.749, 16.103], [9.375, 7.399, 7.591], [2.1, 6.208, 7.14], [9.219, 7.242, 5.974], [4.06, 9.236, 6.3], [2.875, 1.327, 7.345], [4.39, 5.771, 13.662], [3.12, 4.274, 8.565], [8.546, 5.795, 5.649], [7.477, 3.299, 11.842], [7.379, 6.812, 14.674], [1.636, 7.568, 6.367], [7.4, 8.565, 12.256], [5.764, 4.244, 8.54], [6.052, 3.805, 12.403], [3.215, 2.458, 11.299], [8.265, 1.59, 6.476], [4.375, 8.211, 9.32], [0.718, 6.81, 10.8], [4.481, 3.012, 10.456], [7.598, 10.19, 10.175], [0.289, 7.352, 5.441], [3.415, 0.221, 6.302], [10.123, 5.752, 11.4], [3.436, 8.911, 10.466], [9.588, 9.929, 8.305], [7.613, 3.327, 10.24], [3.165, 0.866, 11.151], [10.107, 0.728, 13.412], [7.849, 1.303, 8.055], [10.303, 8.498, 8.355], [2.657, 5.803, 8.615], [1.526, 5.943, 9.719], [7.112, 9.356, 7.673], [8.732, 4.411, 6.468], [4.313, 8.902, 7.852], [8.168, 8.371, 5.44], [1.017, 1.789, 9.58], [3.11, 9.754, 13.119], [0.024, 8.016, 9.922], [4.19, 2.051, 7.991], [7.878, 3.098, 5.975], [6.095, 7.254, 19.422], [9.999, 3.992, 18.257], [0.579, 5.817, 19.876], [2.637, 0.096, 18.069], [0.841, 4.187, 23.559], [6.017, 2.483, 14.791], [4.342, 4.188, 23.56], [0.842, 9.437, 23.56], [9.594, 1.778, 21.55], [4.37, 8.363, 19.831], [2.824, 7.831, 14.944], [7.842, 9.436, 23.559], [7.768, 9.953, 18.122], [9.047, 6.097, 15.455], [7.789, 4.631, 18.059], [4.343, 9.436, 23.56], [2.697, 7.191, 19.318], [6.093, 9.754, 21.74], [6.09, 1.78, 21.55], [9.593, 9.753, 21.739], [0.958, 10.227, 15.896], [3.451, 1.474, 15.351], [4.71, 3.688, 13.971], [2.591, 8.286, 23.13], [4.339, 6.996, 23.497], [5.952, 5.891, 17.773], [9.593, 3.036, 23.132], [4.344, 3.123, 19.764], [4.343, 5.621, 22.029], [7.844, 4.187, 23.56], [7.845, 6.995, 23.5], [4.344, 1.746, 23.507], [9.501, 7.394, 19.244], [2.592, 4.505, 21.741], [4.355, 5.799, 19.819], [7.675, 0.003, 15.901], [9.593, 4.5, 21.737], [6.093, 3.036, 23.133], [9.593, 8.285, 23.131], [7.835, 0.647, 19.819], [0.842, 6.994, 23.504], [4.344, 0.374, 22.034], [2.586, 7.032, 21.546], [6.054, 3.407, 17.862], [0.843, 1.746, 23.506], [1.191, 3.158, 19.695], [4.321, 4.423, 18.259], [2.73, 9.921, 15.072], [2.594, 1.784, 21.552], [8.978, 6.363, 17.508], [9.724, 2.165, 19.478], [2.592, 3.038, 23.134], [0.784, 0.673, 19.834], [6.202, 8.595, 17.797], [2.703, 1.639, 19.435], [6.094, 4.504, 21.742], [6.093, 7.029, 21.548], [6.112, 2.036, 19.448], [7.816, 5.881, 19.797], [4.428, 0.595, 19.916], [8.413, 4.18, 16.119], [7.844, 0.371, 22.032], [0.842, 5.623, 22.03], [2.262, 5.209, 18.22], [5.976, 0.725, 17.873], [7.842, 1.745, 23.502], [0.844, 0.373, 22.033], [10.046, 7.724, 15.006], [7.845, 5.62, 22.03], [9.596, 7.029, 21.548], [6.092, 8.286, 23.13], [2.594, 9.757, 21.743], [10.488, 5.269, 14.034], [6.523, 6.32, 12.254], [8.217, 1.908, 12.234], [4.407, 9.663, 18.267], [5.071, 7.346, 15.9], [8.325, 4.52, 12.64], [5.789, 0.893, 15.852], [0.971, 8.244, 19.126], [9.65, 2.163, 15.645], [7.813, 8.446, 19.67], [10.493, 3.177, 12.422], [3.512, 7.717, 17.596], [4.589, 9.693, 15.908], [1.2, 2.911, 15.831], [3.084, 2.712, 17.705], [9.564, 1.113, 17.78], [2.314, 6.469, 13.748], [0.668, 10.006, 17.932], [8.877, 9.301, 14.218], [7.914, 3.148, 19.496]]}, "structure_after_r2SCAN": {"cell_angstrom": [10.5, 10.5, 29.0], "elements": "Si O Si O O O O O O Si O O O O Si Si O Si O Si O O O O Si O Si Si O O Si O O Si Si Si O O O Si O Si O O O Si Si Si Si O O O O O O O O O O O Si Si O O Si O O Si O O O O Hf O O O O O O O O O O O Hf Hf Hf O Hf O O O O O Hf Hf O O Hf O Hf O O O Hf O O O O Hf Hf O O Hf O O O O Hf Hf O O Hf Hf O O Hf O O Hf O O O Hf Hf O O O Hf O Hf O Hf O O Nd O Sc Nd O Sc O Nd O O O O O O O Sc Sc Nd O", "tags": "11101010110010101110000110000110000010011010110111100110111000100001110011112122211211121222111221212222121122212221211121121112211112211221222211111111111111111111", "positions_angstrom": [[6.63, 9.186, 11.081], [10.463, 0.992, 10.554], [3.785, 9.893, 11.681], [9.895, 1.526, 6.368], [9.466, 8.405, 17.469], [2.95, 8.216, 5.646], [5.424, 9.93, 11.894], [3.954, 6.67, 9.071], [3.323, 3.105, 12.779], [0.926, 3.99, 18.507], [7.539, 0.433, 5.6], [5.524, 9.154, 5.571], [1.134, 7.31, 12.157], [8.316, 4.594, 8.012], [9.845, 1.369, 12.008], [4.426, 3.384, 8.894], [3.803, 3.73, 15.634], [7.233, 4.532, 9.192], [1.872, 2.718, 10.521], [0.412, 2.685, 6.911], [1.203, 8.597, 7.557], [1.874, 0.763, 8.535], [1.94, 2.366, 6.495], [7.208, 5.756, 10.181], [10.069, 4.367, 12.419], [10.326, 4.081, 6.346], [7.068, 9.426, 6.041], [8.041, 10.284, 8.641], [0.317, 2.795, 8.54], [5.865, 8.192, 10.026], [2.793, 2.367, 15.721], [9.375, 7.399, 7.591], [2.1, 6.208, 7.14], [9.219, 7.242, 5.974], [4.06, 9.236, 6.3], [2.875, 1.327, 7.345], [5.286, 5.534, 13.771], [3.12, 4.274, 8.565], [8.546, 5.795, 5.649], [7.551, 3.105, 11.667], [7.754, 6.673, 14.449], [1.636, 7.568, 6.367], [7.519, 8.407, 12.185], [5.764, 4.244, 8.54], [6.153, 3.604, 12.196], [3.234, 2.432, 11.325], [8.265, 1.59, 6.476], [4.398, 8.194, 9.305], [0.569, 6.72, 10.744], [4.451, 3.005, 10.437], [7.571, 10.155, 10.171], [0.289, 7.352, 5.441], [3.415, 0.221, 6.302], [10.178, 5.365, 11.165], [3.445, 8.91, 10.418], [9.588, 9.929, 8.305], [7.718, 3.224, 10.089], [3.349, 0.853, 11.241], [9.982, 0.306, 13.206], [7.849, 1.303, 8.055], [10.303, 8.498, 8.355], [2.657, 5.803, 8.615], [1.594, 6.004, 9.76], [7.112, 9.356, 7.673], [8.732, 4.411, 6.468], [4.313, 8.902, 7.852], [8.168, 8.371, 5.44], [1.012, 1.756, 9.547], [3.012, 9.574, 13.036], [-0.127, 7.931, 9.902], [4.19, 2.051, 7.991], [7.878, 3.098, 5.975], [6.107, 6.712, 19.001], [10.033, 3.416, 17.845], [0.553, 5.241, 19.483], [2.678, -0.5, 17.497], [0.864, 3.619, 23.142], [6.135, 2.097, 14.548], [4.365, 3.619, 23.143], [0.865, 8.868, 23.143], [9.617, 1.21, 21.133], [4.405, 7.843, 19.444], [2.812, 7.532, 14.769], [7.865, 8.867, 23.142], [7.798, 9.422, 17.769], [9.139, 5.611, 15.263], [7.8, 4.096, 17.686], [4.366, 8.868, 23.143], [2.718, 6.656, 18.943], [6.116, 9.185, 21.323], [6.114, 1.212, 21.134], [9.616, 9.184, 21.322], [0.76, 9.978, 15.539], [3.535, 1.092, 15.038], [4.98, 3.515, 13.847], [2.615, 7.717, 22.714], [4.362, 6.427, 23.08], [5.987, 5.37, 17.328], [9.616, 2.468, 22.716], [4.338, 2.581, 19.338], [4.366, 5.052, 21.613], [7.868, 3.618, 23.144], [7.868, 6.426, 23.083], [4.367, 1.178, 23.09], [9.542, 6.872, 18.919], [2.615, 3.937, 21.324], [4.392, 5.254, 19.412], [7.782, -0.432, 15.542], [9.616, 3.932, 21.32], [6.116, 2.467, 22.716], [9.616, 7.717, 22.714], [7.852, 0.118, 19.446], [0.866, 6.426, 23.087], [4.367, -0.194, 21.617], [2.61, 6.463, 21.129], [6.071, 2.885, 17.492], [0.866, 1.177, 23.089], [1.213, 2.621, 19.34], [4.327, 3.901, 17.814], [2.696, 9.628, 14.988], [2.617, 1.215, 21.135], [9.038, 5.83, 17.219], [9.747, 1.648, 19.109], [2.616, 2.469, 22.718], [0.839, 0.115, 19.402], [6.246, 8.059, 17.393], [2.717, 1.096, 19.016], [6.117, 3.935, 21.325], [6.116, 6.461, 21.131], [6.122, 1.518, 19.05], [7.817, 5.326, 19.402], [4.426, 0.044, 19.477], [8.494, 3.712, 15.715], [7.867, -0.198, 21.616], [0.865, 5.054, 21.613], [2.261, 4.684, 17.856], [6.044, 0.213, 17.478], [7.866, 1.176, 23.085], [0.867, -0.195, 21.616], [10.398, 7.204, 14.953], [7.868, 5.052, 21.614], [9.619, 6.46, 21.131], [6.116, 7.718, 22.713], [2.617, 9.189, 21.326], [10.633, 5.039, 13.8], [6.772, 6.112, 12.285], [8.238, 1.7, 12.036], [4.476, 9.145, 17.859], [5.027, 6.932, 15.501], [8.438, 4.256, 12.554], [5.88, 0.428, 15.445], [1.014, 7.702, 18.752], [9.815, 1.547, 15.392], [7.812, 7.91, 19.31], [10.543, 2.811, 12.464], [3.574, 7.098, 17.253], [4.666, 9.265, 15.592], [1.262, 2.62, 15.354], [3.003, 2.183, 17.331], [9.548, 0.574, 17.454], [1.523, 6.496, 13.82], [0.648, 9.466, 17.561], [9.01, 8.849, 14.11], [7.935, 2.61, 19.094]]}, "notes_on_the_results": {"known_limit": "Where our DFT code holds a lanthanide's 4f shell in the core, it uses pslibrary's PAW files with an added f projector. That projector was set by agreement with VASP, so a repeat in VASP isn't wholly independent. "}, "run_times": ["melt and quench of 2 cells with the learned potential PET-MAD, 64 runs (164 atoms): 2,202 to 6,378 s each on 4 vCPUs (AMD EPYC, Intel Xeon).", "r²SCAN relaxation in our DFT code, 128 runs (164 atoms): 132 to 704 s each on 16 vCPUs (AMD EPYC, Intel Xeon).", "HSE06 single point in our DFT code, 4 runs (164 atoms): 435 to 778 s each on 16 vCPUs (AMD EPYC)."]}